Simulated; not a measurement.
{"formula": "TlCoF5", "space_group": "C2/c", "property": "Bader charges", "method": {"name": "r²SCAN+U (U = 2.3 eV on Co), with Bader's analysis of the density", "program": "our DFT code", "known_error": "In our tests on over 100 crystals, our DFT code's and VASP's mean charges of an element differed by 0.01 e in the median, and by about 0.3 e at most, in perchlorates, where our DFT code's match a calculation with all the electrons."}, "notes": ["A Bader charge is not an oxidation state: in a salt it's usually smaller, and in an alloy it also counts how the atoms share the space.", "Our own script averages the atoms' charges, and gives any maximum of the density on a bond between two like atoms of a non-metal or metalloid to those atoms.", "The values leave out spin–orbit coupling.", "The remaining notes are on the crystal's structure and ground state.", "In our tests on five chlorides and bromides, the gap in r²SCAN with a U was up to 1.5 eV too narrow. We have tested no fluoride, whose gap may be several eV too narrow.", "r²SCAN+U can choose the wrong magnetic order, or give one to a crystal that really has none."], "values": {"mean_charges_e": {"Tl": 1.98, "Co": 1.59, "F": -0.72}, "mean_basin_volumes_Å3": {"Tl": 14.7, "Co": 9.2, "F": 15.2}}, "structure": {"cell": {"a": 8.924, "b": 6.604, "c": 7.523, "beta": 114.23}, "sites": [["Tl", "4e", 0, 0.4485, 0.25], ["Co", "4a", 0, 0, 0], ["F", "4e", 0, 0.1048, 0.25], ["F", "8f", 0.018, 0.3069, 0.9675], ["F", "8f", 0.2437, 0.0401, 0.6311]], "relaxed_in": "r²SCAN+U (U = 2.3 eV on Co)", "starting_structure": "a calculated one from the Alexandria database"}, "ground_state": {"method": "r²SCAN+U", "program": "our DFT code", "energy_above_hull_meV_per_atom": 25, "magnetic_order": "antiferromagnetic"}, "run_times": {"this_property": ["Our DFT code, r²SCAN+U single point with Bader charges (28 atoms, 96 k-points, spin-polarised): 76 s on 16 vCPUs (Intel Xeon)."]}}